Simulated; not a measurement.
{"formula": "Al2SnSe4", "space_group": "Cccm", "property": "refractive index and optical absorption", "method": {"name": "r²SCAN+rVV10 by independent particles, moved to HSE06's gap, without excitons, local fields, phonons or spin–orbit coupling", "program": "dft", "known_error": "In our tests on 54 crystals with direct gaps over 1.2 eV, it missed the refractive index measured below the gap by 3% on average, while Abbe numbers were about a quarter too high, and absorption near the edge was often only half the measured."}, "notes": ["The onsets share the error of HSE06's gap. In our tests on 150 semiconductors to which it gave 1 to 4 eV, HSE06 missed the measured gap by 0.3 eV on average, and was up to about 1 eV too narrow in ionic ones.", "Coordinates of k are in the reciprocal axes of the conventional cell.", "The remaining notes are on the crystal's structure and ground state.", "The gap in r²SCAN+rVV10 is typically 20 to 30% too narrow, by our tests."], "caution": "Some of these results are doubtful; see the notes after them.", "values": {"refractive_index_at_long_wavelengths": 2.85, "electronic_permittivity": 8.1, "refractive_index_at_589_nm": 3.21, "refractive_index_at_589_nm_by_polarisation": {"along a": 3.05, "along b": 3.35, "along c": 3.22}, "birefringence_at_long_wavelengths": 0.151, "birefringence_at_589_nm": 0.302, "abbe_number": null, "onset_of_direct_absorption_at_1_per_μm_eV": 2.67, "onset_above_band_gap_eV": 0.32, "onset_of_direct_absorption_at_10_per_μm_eV": 2.81, "direct_absorption_at_589_nm_per_μm": 0, "efficiency_of_an_ideal_solar_cell_0.5_μm_thick_by_direct_absorption_percent": 8.6}, "structure": {"cell": {"a": 6.206, "b": 10.687, "c": 10.718}, "sites": [["Al", "8l", 0.0015, 0.2608, 0], ["Sn", "4a", 0, 0, 0.25], ["Se", "8k", 0.25, 0.25, 0.1713], ["Se", "8l", 0.2336, 0.9203, 0]], "relaxed_in": "r²SCAN+rVV10", "starting_structure": "a calculated one from the Alexandria database"}, "ground_state": {"method": "r²SCAN+rVV10", "program": "dft", "energy_above_hull_meV_per_atom": 27, "magnetic_order": "none"}, "notes_on_the_results": {"notes": ["Every transition is moved up by 0.34 eV, which makes the least direct gap 2.34 eV, as in HSE06. That is also its band gap.", "The transition across r²SCAN+rVV10's least direct gap, at the zone-boundary point k = (0, 1, 0), is forbidden or nearly so: its Kane energy 2|p|²/m is under 0.01 eV. The first transition at that point whose mean Kane energy is 1 eV or more lies 0.47 eV higher.", "Direct absorption that is under 1 per μm, but can still matter in a thick piece, begins at the least direct gap of 2.34 eV.", "The polarisations' onsets lie close together: their spread, from where one reaches 1 per μm to where all do, is 0.05 eV.", "Up to 9 eV, the mean ε₂, smoothed, has a peak of 14 at 3.7 eV.", "The mean index rises by 0.4470 from 656 to 486 nm, for an Abbe number of 4.9, which doesn't count, since the crystal absorbs at or near those wavelengths.", "Sunlight (AM1.5G) offers 8.3 mA/cm² above the band gap of 2.34 eV, of which a film 500 nm thick on a mirror, with no reflection at its front, absorbs 4.6. With only the radiative loss of a perfect absorber with that gap, a film's efficiency would be 8.6%.", "Spin–orbit coupling, which is left out, narrows the least direct gap by 0.09 eV, and may move the onsets by as much."]}, "run_times": {"this_property": ["HSE06 single point with band energies (14 atoms, 32 k-points, bands at 1 k-point): 29 s on 16 vCPUs (AMD EPYC).", "r²SCAN+rVV10 single point with independent-particle optics, 2 runs (14 atoms, 48 k-points): 30 s (1 k-point for the optics, 25 empty bands) and 6.7 min (65 empty bands) on 4 vCPUs (AMD EPYC).", "Together these used 37 vCPU-minutes."]}}